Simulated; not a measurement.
{"step": "C2H2* → 2 CH*", "covered_by": "B*, 24 in the cell, or 23.3 a nm²", "face": "Ir(111)", "about": "Part of a network of reactions for the thermal atomic layer deposition of Ir on itself. The slab was cut from the crystal at rev-vdW-DF2's lattice (a = 3.859 Å), and is 11.1 Å thick, with its lowest 67% of atoms held. In rev-vdW-DF2's tests of this slab with Cl, CO and an adatom, a finer k-mesh than the energies' moved an energy of adsorption by up to 0.02 eV (1.0%), a wider cell (where the site was the same) by 0.05 eV (2.3%), and more held layers by 0.06 eV (2.9%), where the percentages are of those energies' mean size.", "method": "Plane-wave PAW DFT in our DFT code. rev-vdW-DF2 made the structures and vibrations, from starts that learned potentials proposed, and r²SCAN+rVV10, optB88-vdW and RPBE are single points on those structures. optB88-vdW is close kin to rev-vdW-DF2, so their agreement shows little. RPBE has no dispersion, so it binds large fragments too weakly, to the slab and to each other. A star marks what is adsorbed. Energies are electronic, with no zero-point energy unless they say so. PET-MAD ran with D3 dispersion. The slab is Ir96, with its lowest 64 atoms held, in a cell of 1.03 nm² by 27.5 Å, with a dipole correction. Its k-mesh is 2×2 shifted for structures and 3×3 shifted for energies, which are extrapolated from a Gaussian smearing of 0.2 eV. Each energy had a search for lower electronic states. rev-vdW-DF2's also tested for a magnet, and the other methods have spin only where it found one. In a bond or a structure the slab's atoms are marked (s) and the layer's (l), and z is from the slab's highest atom under the layer alone. Atoms count as bonded within 1.22 times the sum of their covalent radii plus 0.1 Å, and hollows of different stacking aren't told apart. Wavenumbers are with the slab held still, so by the reduced mass the stretch of a bond to one of its atoms is too low, by up to about half where that atom is much the lighter. The layer is held still too, so the stretch of a heavy atom's bond to one of its light atoms can be several times too low. The layer serves as the surface. Its atoms stay near their places in the lowest arrangement found in which all touch the slab, and none of the slab's moves by over about 1.8 Å. Each energy is taken against that layer alone. Whatever the equation names is added to the whole layer. Whether such a layer would form, or last at a process's temperature, isn't tested here. Each reactant and product is at its lowest found, in a cell of its own with the whole layer.", "the_layer_alone_in_rev-vdW-DF2": {"copies_by_their_bonds": {"B to 3 Ir": 10, "B to 2 Ir": 8, "B to 1 Ir": 5, "no bond to the slab": 1}, "contacts_of_bonding_length_between_copies": {"B–B": 40}}, "search": "The learned potential PET-MAD began 18 scans and 40 guesses with the bonds half made, and refined the lowest. DFT tried 1 of its lowest paths, and a lower one may exist. Moves between sites are taken to be faster than the step.", "known_errors": ["Against 15 barriers of small molecules on Ru, Rh, Ir and NiAl, derived from measurements (three are those of functionals that match molecular beams, one of them RPBE), the mean absolute error was 0.41 eV (46% of the mean size) in rev-vdW-DF2, 0.50 (55%) in r²SCAN+rVV10, 0.35 (39%) in optB88-vdW and 0.16 (18%) in RPBE. On average rev-vdW-DF2 put the 7 from the gas 0.56 eV (77%) too low, the 5 splittings on the surface 0.29 eV (31%) too low and the 3 recombinations 0.28 eV (22%) too high. In rev-vdW-DF2, 29 differences between them of over 0.2 eV (0.87 on average) were 58% off, and 86% had the right sign. So rev-vdW-DF2 missed our pass mark (0.2 eV and 25%, with differences under 50% off and 85% right in sign). RPBE met it. Trends between faces are barely tested. No measured case had a halogen, a precursor or a large ligand, or was on Mo or a silicide.", "That check is of clean faces. Among spectators only two values were checked, water's binding among O on Ru and CO's barrier to burning among O on Rh (with 0.44 of a layer, against the measured 0.5), and the mean absolute error was 0.18 eV (20% of the mean size) in rev-vdW-DF2, 0.33 (37%) in r²SCAN+rVV10, 0.18 (21%) in optB88-vdW and 0.27 (30%) in RPBE. These are too few for a pass.", "A lower arrangement may exist. A fragment that is no step's reactant has seldom had such a start.", "Of 161 random states and tops on covered faces, a search twice as long from another seed found one lower by over 0.1 eV for 29 (18%), by 1.12 eV at most, and only a higher one for 25. It found one for 1 of the 2 that had none.", "In 14 random cases with no spin in the narrower cells, VASP's r²SCAN+rVV10 gave the saddles' heights over their two ends within 0.008 eV of this program's on average (1.0% of their mean size), and 0.04 eV at worst."], "outcome": "The top is a saddle that was converged on DFT's forces, with a negative curvature along its mode. DFT relaxations from its two sides gave the structures before and after it. Those could stop at 0.05 eV/Å, so either may be a shelf and no true minimum.", "top_above_the_reactants_eV": {"covered": {"rev-vdW-DF2": 1.39, "r²SCAN+rVV10": 1.58, "optB88-vdW": 1.32, "RPBE": 1.42, "range": "0.26 eV, 18% of their mean size (0.26 eV without RPBE)"}, "clean": {"rev-vdW-DF2": 0.63, "r²SCAN+rVV10": 0.61, "optB88-vdW": 0.67, "RPBE": 0.66}}, "top_above_the_free_molecule_eV": {"covered": {"rev-vdW-DF2": -2.74, "r²SCAN+rVV10": -2.83, "optB88-vdW": -2.56, "RPBE": -1.87, "range": "0.96 eV, 38% of their mean size (0.27 eV without RPBE)", "signs": "agree"}, "clean": {"rev-vdW-DF2": -2.43, "r²SCAN+rVV10": -2.77, "optB88-vdW": -2.22, "RPBE": -1.65}}, "top_above_the_products_eV": {"covered": {"rev-vdW-DF2": 2.5, "r²SCAN+rVV10": 2.62, "optB88-vdW": 2.75, "RPBE": 2.36, "range": "0.39 eV, 15% of their mean size (0.25 eV without RPBE)"}, "clean": {"rev-vdW-DF2": 1.26, "r²SCAN+rVV10": 1.31, "optB88-vdW": 1.23, "RPBE": 1.23}}, "reaction_energy_eV": {"covered": {"rev-vdW-DF2": -1.11, "r²SCAN+rVV10": -1.04, "optB88-vdW": -1.43, "RPBE": -0.94, "range": "0.49 eV, 43% of their mean size (0.39 eV without RPBE)", "signs": "agree"}, "clean": {"rev-vdW-DF2": -0.63, "r²SCAN+rVV10": -0.71, "optB88-vdW": -0.56, "RPBE": -0.58}}, "rise_of_the_top_from_the_clean_face_eV": {"rev-vdW-DF2": -0.31, "r²SCAN+rVV10": -0.06, "optB88-vdW": -0.34, "RPBE": -0.22, "range": "0.28 eV, 120% of their mean size (0.28 eV without RPBE)", "signs": "agree"}, "rates": {"about": "By transition-state theory, at kT/h over the highest in free energy of the top and the two sides, with no tunnelling, diffusion or count of equivalent paths. Where two fragments meet, a constant is per site, and is to be multiplied by both coverages. The adsorbate's atoms vibrate harmonically on a rigid slab, with imaginary modes and those under 50 cm⁻¹ raised to that, which understates the entropy of what is loosely bound. They leave out the layer's own vibrations and the entropy of its arrangements.", "°C": [200, 300, 400], "forward": {"rev-vdW-DF2_zero_point_change_to_the_top_eV": -0.08, "rev-vdW-DF2_prefactor_over_the_top_at_300_°C_per_s": "9.8e+12", "log10_rate_constant_per_s": {"rev-vdW-DF2": [-1.0, 1.5, 3.3], "r²SCAN+rVV10": [-3.1, -0.2, 1.8], "optB88-vdW": [-0.3, 2.0, 3.7], "RPBE": [-1.3, 1.2, 3.0], "range": [2.8, 2.2, 1.9], "range_without_RPBE": [2.8, 2.2, 1.9]}}, "backward": {"rev-vdW-DF2_zero_point_change_to_the_top_eV": -0.09, "rev-vdW-DF2_prefactor_over_the_top_at_300_°C_per_s": "1.4e+13", "log10_rate_constant_per_s": {"rev-vdW-DF2": [-12.7, -8.1, -4.9], "r²SCAN+rVV10": [-13.9, -9.1, -5.8], "optB88-vdW": [-15.3, -10.3, -6.7], "RPBE": [-11.1, -6.8, -3.8], "range": [4.2, 3.5, 2.9], "range_without_RPBE": [2.6, 2.2, 1.8]}}, "from_the_gas": {"about": "Of an ideal gas that is trapped at every collision, and then either leaves or takes this step, on 15 sites a nm².", "collisions_per_site_and_s_at_10_Pa": [16000.0, 14000.0, 13000.0], "log10_chance_per_collision": {"rev-vdW-DF2": [0.0, 0.0, 0.0], "r²SCAN+rVV10": [0.0, 0.0, 0.0], "optB88-vdW": [0.0, 0.0, 0.0], "RPBE": [0.0, 0.0, 0.0], "range": [0.0, 0.0, 0.0], "range_without_RPBE": [0.0, 0.0, 0.0]}}}, "in_rev-vdW-DF2": {"apart": {"C2H2*": "C to 3 B; C to 2 B", "CH*": "C to 3 B"}, "along_the_path": {"before": {"eV_against_the_top_on_the_structures_mesh": -1.37, "parting_C1–C3_Å": 1.54, "bonded": "C to 3 B; C to 2 B"}, "top": {"eV_against_the_top_on_the_structures_mesh": 0.0, "parting_C1–C3_Å": 2.59, "bonded": "C to 3 B; C to 2 B"}, "after": {"eV_against_the_top_on_the_structures_mesh": -0.6, "parting_C1–C3_Å": 2.78, "bonded": "C to 3 B (×2)"}}, "at_the_top": {"bonds_to_the_slab_Å": {"C1–B(l)": [1.53, 1.63, 1.68], "C3–B(l)": [1.51, 1.53]}, "own_bonds_Å": {"C1–H2": 1.1, "C3–H4": 1.09}, "bader_charge_e": -2.94, "bader_charges_e": {"C1": -1.71, "H2": 0.06, "C3": -1.38, "H4": 0.1}, "work_function_eV": {"the_layer_alone": 5.17, "with_it": 4.89}, "wavenumbers_cm-1": "173 495 570 614 656 755 791 807 847 946 3031 3124", "structure_Å": "C1 0.00 0.00 2.46; H2 -0.19 -0.50 3.42; C3 0.45 2.55 2.52; H4 0.93 2.81 3.46; B(l) 1.37 -0.37 1.67; B(l) -0.63 1.52 2.17; B(l) -0.49 -0.46 1.09; B(l) 0.99 2.22 1.15"}}, "notes": ["On the clean face, the C–C distance is already 2.19 Å in the minimum before the saddle, which is past what counts as a bond."], "doubts": ["Some of these results are doubtful; see the notes after them."], "notes_on_the_results": {"doubts": ["C2H2* moves an atom of the slab or the layer by 1.09 Å, so it doesn't simply lie on the face as that was cut.", "CH* moves distant atoms of the slab or the layer by up to 0.63 Å, so its energy may include a change of the face itself.", "On a rigid slab the saddle has no imaginary mode, so its lowest one is left out of the rates.", "The top moves an atom of the slab or the layer by 1.21 Å, so it doesn't simply lie on the face as that was cut."]}, "run_times": ["a search for a fragment's layers with the learned potential PET-MAD (120 atoms): 2,383 s on 16 vCPUs (AMD EPYC).", "anneals by molecular dynamics, and relaxations with a learned potential, and not DFT (120 atoms): 101 s on one shared H100.", "relaxations with a learned potential, and not DFT (120 atoms): 3 s on one shared H100.", "rev-vdW-DF2 relaxation of a slab in our DFT code, 5 runs (120 atoms): 115 to 159 s each on 16 vCPUs (AMD EPYC).", "rev-vdW-DF2 single point on a slab in our DFT code, with a search for lower electronic states, 3 runs (120 to 124 atoms): 58 to 579 s each on 16 vCPUs (AMD EPYC, Intel Xeon).", "a search for a fragment's poses with the learned potential PET-MAD (124 atoms): 683 s on 16 vCPUs (Intel Xeon).", "a search for a step's saddles with the learned potential PET-MAD (124 atoms): 1,254 s on 16 vCPUs (AMD EPYC).", "rev-vdW-DF2 search for a saddle and its ends in our DFT code, with the learned potential PET-MAD choosing the steps (124 atoms): 1,512 s on 16 vCPUs (Intel Xeon).", "r²SCAN+rVV10 single point on a slab in our DFT code, with a search for lower electronic states, 2 runs (120 to 124 atoms): 259 to 647 s each on 16 vCPUs (AMD EPYC, Intel Xeon).", "optB88-vdW single point on a slab in our DFT code, with a search for lower electronic states, 2 runs (120 to 124 atoms): 72 to 205 s each on 16 vCPUs (AMD EPYC, Intel Xeon).", "RPBE single point on a slab in our DFT code, with a search for lower electronic states, 2 runs (120 to 124 atoms): 62 to 234 s each on 16 vCPUs (AMD EPYC).", "rev-vdW-DF2 force constants of an adsorbate by finite differences in our DFT code (124 atoms): 858 s on 16 vCPUs (AMD EPYC)."]}